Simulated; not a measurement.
{"formula": "CsRb2Pa3S8", "space_group": "Cm", "property": "relaxed structure and formation energy", "method": {"name": "r²SCAN+rVV10", "program": "dft", "known_error": "On compounds of Pa to Cm in our tests, with or without rVV10, it missed over 50 measured formation enthalpies by 0.07 to 0.08 eV per atom and 147 volumes by 2.2% on average. Its competing phases and elements may have used any of our builds. Put on one zero, their energies agreed within 0.13 meV per atom in nine of ten, but about one magnetic run in fifty ended in another state."}, "notes": ["The values with spin–orbit coupling rest on a further run, with no atom moved and the spins started along c. All the others leave it out. With Pa to Cm we haven't tested the coupling's effect on the formation energy against measurement, and it can differ much between functionals and between programs.", "The hull is built from a list of measured and predicted phases of these elements, in the same method. Most of those were relaxed by a learned potential and then loosely by DFT, which in a few left the potential's cell as it was.", "In our tests the cohesive energies of Th to Cm missed by up to 1 eV per atom.", "The states at the Fermi level are averaged over about 0.1 eV.", "A label such as Rb1 counts that element's sites, in the structure's order.", "The formation energy is relative to bcc Cs, bcc Rb, tetragonal Pa and orthorhombic S₈.", "Our list of phases has no other structure of this formula, so none was compared.", "Few compounds of Pa have been made, so a missing competing phase is likelier than usual.", "A partly filled 5f shell has several states in r²SCAN, and a calculation can end in one that is up to 0.1 eV per atom above the lowest, with another gap and another ranking of the magnetic orders. An order of the 5f electrons can distort a crystal far more here than it really does: in our tests it strained a cubic one by 3.5%.", "The moments on protactinium are the spins alone, without the orbital moment, which opposes the spin and is usually as large or larger. The real moments on protactinium, and their order, may be quite different, or they may vanish.", "Protactinium has no stable isotope, so this crystal is radioactive.", "r²SCAN+rVV10 can give a metal moments that are too large, or that the real one lacks, and can choose the wrong order."], "caution": "Some of these results are doubtful; see the notes after them.", "structure": {"cell": {"a": 14.578, "b": 8.12, "c": 9.018, "beta": 118.08}, "sites": [["Cs", "2a", 0, 0, 0], ["Rb", "2a", 0.2523, 0, 0.816], ["Rb", "2a", 0.6265, 0, 0.9146], ["Pa", "2a", 0.6263, 0, 0.4146], ["Pa", "4b", 0.3767, 0.2497, 0.4142], ["S", "2a", 0.374, 0, 0.6049], ["S", "2a", 0.4082, 0, 0.2307], ["S", "2a", 0.8425, 0, 0.5905], ["S", "2a", 0.8789, 0, 0.2254], ["S", "4b", 0.0835, 0.2656, 0.5878], ["S", "4b", 0.171, 0.268, 0.244]], "relaxed_in": "r²SCAN+rVV10", "before_relaxation": {"source": "a calculated one from the Alexandria database", "space_group": "R3m", "cell": {"a": 8.319, "c": 24.225}, "sites": [["Cs", "3a", 0, 0, 0], ["Rb", "3a", 0, 0, 0.2671], ["Rb", "3a", 0, 0, 0.636], ["Pa", "9b", 0.1664, 0.8336, 0.4692], ["S", "3a", 0, 0, 0.4097], ["S", "3a", 0, 0, 0.8601], ["S", "9b", 0.1468, 0.8532, 0.7445], ["S", "9b", 0.1855, 0.8145, 0.1948]]}}, "values": {"formation_energy_eV_per_atom": -1.738, "energy_above_hull_meV_per_atom": 106, "cohesive_energy_eV_per_atom": 5.14, "band_gap_eV": 0.0, "states_at_fermi_level_per_eV_per_atom": 0.38, "unenhanced_sommerfeld_coefficient_mJ_per_K2_per_mol_of_atoms": 0.91, "density_g_per_cm3": 4.42, "volume_Å3_per_atom": 33.64, "magnetic_order": "ferrimagnetic", "kind_of_order_is_decided_in_this_method": false, "net_moment_μB_per_formula_unit": 0.22, "formation_energy_with_spin_orbit_eV_per_atom": -1.751, "band_gap_with_spin_orbit_eV": 0.0, "states_at_fermi_level_with_spin_orbit_per_eV_per_atom": 0.37, "dimensions_of_bonding": 3, "is_polar": true, "nearest_neighbours_Å": {"Pa–S": 2.65, "Rb–S": 3.15, "Cs–S": 3.26}, "neighbours": {"Cs": "4 S (3 at 3.26 and 1 at 3.31 Å) [CsS₄, with angles of 84, 93, 114 and 131°]", "Rb1": "4 S (1 at 3.15, 2 at 3.19 and 1 at 3.34 Å) [RbS₄, with angles of 85, 95, 113 and 129°]", "Rb2": "6 S (4 at 3.31 and 2 at 3.42 Å)", "Pa1": "6 S at 2.70 to 2.81 Å [PaS₆ octahedron, angles 79 to 100°]", "Pa2": "6 S at 2.65 to 2.79 Å [PaS₆ octahedron, angles 80 to 99°]", "S1 and S5": "2 Pa at 2.67 to 2.71 Å (99 to 101° apart) and 2 Rb at 3.15 to 3.42 Å", "S2": "3 Pa (2 at 2.79 and 1 at 2.81 Å) and 1 Rb at 3.34 Å", "S3": "3 Pa (2 at 2.77 and 1 at 2.78 Å) and 1 Cs at 3.31 Å", "S4 and S6": "2 Pa at 2.65 to 2.70 Å (100 to 103° apart), 1 Cs at 3.26 Å and 1 Rb at 3.31 to 3.42 Å"}, "lowest_mixture_of_other_formulas": [{"formula": "Rb2Pa2S5", "space_group": "Cmce", "share_of_atoms": 0.643, "formation_energy_eV_per_atom": -1.844, "structure_is_from": "Alexandria"}, {"formula": "CsPaS3", "space_group": "Pm-3m", "share_of_atoms": 0.357, "formation_energy_eV_per_atom": -1.846, "structure_is_from": "Alexandria"}], "energy_above_that_mixture_meV_per_atom": 106}, "notes_on_the_results": {"notes": ["DFT reaches this structure both by itself and after a learned potential has taken the relaxation's first steps. No distortion of lower symmetry was looked for, except any that an order of spins or orbitals brings, so the crystal may be unstable against one.", "The crystal's relaxation began in space group R3m with 14 atoms in the primitive cell, and didn't keep that symmetry.", "Through its 6 S, each Pa shares edges with 4 Pa. That count leaves out Cs and Rb.", "The magnetic order is undecided, since the lowest states are too close to rank with confidence.", "Any gap is under 0.05 eV. Its Fermi level lies about 0.3 eV above a gap of about 1.5 eV, with 2 electrons between them for every 14 atoms. r²SCAN puts the filled 5f levels of protactinium too high and the empty ones too low, which can close a gap, and then makes its magnetic order unreliable."]}, "run_times": {"relaxation_and_ground_state": ["The learned potential PET-MAD, first guess at the structure, which DFT may not use (14 atoms): 18 s on 4 vCPUs (AMD EPYC).", "r²SCAN+rVV10 single point, 2 runs (14 atoms): 24 s (100 k-points, light settings) and 26 s (25 k-points, spin-polarised) on 4 vCPUs (Intel Xeon).", "r²SCAN+rVV10 single point, 11 runs (spin-polarised): from 52 s (14 atoms, 100 k-points, light settings) to 3.0 min (28 atoms, 100 k-points) on 16 vCPUs (Intel Xeon), summing to 18 min.", "r²SCAN+rVV10 relaxation, 2 runs (14 atoms, spin-polarised): 3.7 min (50 k-points, 5 steps) and 4.2 min (108 k-points, 7 steps) on 16 vCPUs (Intel Xeon).", "r²SCAN+rVV10 single point (14 atoms, 25 k-points, spin-polarised): 3.0 min on 4 vCPUs (Intel Xeon).", "r²SCAN+rVV10 single point, 4 runs (spin-polarised): from 45 s (14 atoms, 100 k-points, light settings) to 90 s (14 atoms, 200 k-points) on 16 vCPUs (Intel Xeon), summing to 4.3 min.", "r²SCAN+rVV10 relaxation, 3 runs (28 atoms, 50 k-points, spin-polarised): from 2.3 min (4 steps) to 4.5 min (8 steps) on 16 vCPUs (Intel Xeon), summing to 10 min.", "r²SCAN+rVV10 single point with band energies, 2 runs (14 atoms, 200 k-points, spin-polarised): 95 s (bands at 27 k-points) and 2.7 min (bands at 149 k-points) on 16 vCPUs (Intel Xeon).", "r²SCAN+rVV10 single point with density of states (14 atoms, 48 k-points, 384-point k-mesh for the density of states, spin-polarised): 2.3 min on 16 vCPUs (Intel Xeon).", "r²SCAN+rVV10+SOC single point with density of states (14 atoms, 48 k-points, 384-point k-mesh for the density of states): 15 min on 16 vCPUs (Intel Xeon).", "Together these used 17 vCPU-hours."]}}